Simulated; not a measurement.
{"material": "amorphous B₃₉Si₃₇Ge₂₄ oxide", "family": "silicate glasses and oxynitrides", "design": {"base": "Si", "second": "B", "second_percent": 39, "third": "Ge", "third_percent": 24, "fourth": null, "fourth_percent": 0, "nitrogen": 0}, "nominal_atomic_percent": {"B": 13.9, "Ge": 8.56, "O": 64.35, "Si": 13.19}, "method": "One cell of this glass, which learned potentials quenched from the melt and DFT then relaxed. One cell's values scatter about the glass's. Springs kept the hot anions from pairing. So fast a quench leaves more disorder than a real glass has, and the composition may really crystallise or unmix. VASP then calculated the cells in r²SCAN+rVV10 at one k-point, without spin. A cell counts as relaxed if no force is over 0.15 eV/Å. A learned potential proposes how the ions follow a strain or a field, and directions in which it slides are pinned. That can leave one cell's modulus a fifth too high. The moduli are Voigt's averages, an upper bound. Neighbours are counted within 1.32 times the cation's usual distance to its three nearest anions, and their means are over the cations. The mean bond length averages each kind of bond's median. The formation energy is from the elements' crystals and molecules, whose runs had their own cutoff and k-meshes, with no correction. The electrons' responses are plain r²SCAN's. The spectrum is of independent electrons on a finer mesh, with the empty bands raised by HSE06's shift. Tauc's line is fitted where α is 30,000 to 200,000 per cm, and no gap is given where it ends well below the cells' lowest transitions. The index is at 633 nm, from ε∞ in a finite field, with that spectrum's dispersion.", "check_against_measurements": {"summary": "Against measurements on dense films and bulk glasses of oxides and oxynitrides, this method's mean error, and its root-mean-square error in a change, were: density 1% low and 5% (45 cases); Young's modulus 18% low and 21% (29 cases); index 1% high and 3% (34 cases); dielectric constant κ 3% low and 37% (76 cases); Tauc gap 13% low and 23% (31 cases, and 1 with no value). Over amorphous materials of all sorts, they were 1% high and 2% for 50 bond lengths, and 1% high and 13% for 53 coordination numbers. No formation energy or thermal conductivity was compared.", "properties": {"density": {"bar": "met", "least_change_taken_as_resolved": "12%"}, "Young's modulus": {"bar": "missed, with an error in a change of 21% (23% among films), against a bar of 11% and 64% for predicting no change", "least_change_taken_as_resolved": "26%"}, "refractive index": {"bar": "missed, with an error in a change of 4.1% among films, against a bar of 3.5% and 19% for predicting no change", "least_change_taken_as_resolved": "7%"}, "dielectric constant κ": {"bar": "missed, with an error in a change of 37% (45% among films), against a bar of 15% and 90% for predicting no change", "least_change_taken_as_resolved": "57%"}, "Tauc gap": {"bar": "missed, with an error in a change of 23%, against a bar of 9% and 39% for predicting no change", "least_change_taken_as_resolved": "26%"}, "mean bond length": {"bar": "missed, with an error in a change of 2.7% among films, against a bar of 2% and 22% for predicting no change", "least_change_taken_as_resolved": "4%"}, "mean coordination number": {"bar": "missed, with an error in a change of 13% (15% among films), against a bar of 10% and 69% for predicting no change", "least_change_taken_as_resolved": "17%"}}}, "atoms_in_the_cell": {"B": 14, "Ge": 9, "O": 65, "Si": 13}, "density_g_per_cm3": 2.422, "youngs_modulus_gpa": 31.139, "mean_coordination": 3.611, "mean_bond_length_angstrom": 1.573, "formation_energy_ev_per_atom": -2.489, "bulk_modulus_gpa": 23.776, "shear_modulus_gpa": 12.147, "failures": [], "structure_from_the_learned_potential": {"cubic_cell_side_angstrom": 11.502, "positions_angstrom": {"B": [[2.471, 0.622, 9.861], [6.332, 4.947, 10.333], [10.601, 1.977, 1.647], [9.878, 11.479, 5.607], [4.373, 3.372, 10.181], [10.383, 8.822, 1.945], [6.693, 9.151, 5.262], [1.925, 2.898, 10.654], [3.793, 7.801, 0.126], [5.029, 8.116, 6.761], [8.103, 1.377, 5.355], [4.054, 1.653, 8.275], [9.466, 4.155, 2.23], [4.232, 1.452, 2.178]], "Ge": [[1.873, 9.849, 11.395], [6.109, 8.35, 2.671], [8.966, 4.98, 9.499], [3.777, 6.43, 2.502], [1.463, 0.435, 2.387], [11.357, 7.285, 5.116], [0.621, 6.739, 2.274], [9.042, 11.137, 1.028], [5.647, 2.366, 6.183]], "O": [[1.981, 8.19, 8.314], [2.949, 0.966, 8.629], [8.745, 2.144, 6.297], [4.753, 7.555, 3.393], [5.056, 2.424, 2.667], [6.762, 1.497, 5.11], [9.105, 3.69, 8.321], [5.978, 8.121, 5.775], [9.072, 5.343, 1.63], [9.517, 10.988, 6.834], [11.172, 6.272, 3.695], [3.163, 3.453, 10.796], [9.839, 1.159, 0.857], [10.909, 7.745, 8.587], [1.155, 6.373, 10.057], [1.634, 9.767, 6.16], [1.757, 1.538, 10.594], [5.989, 6.131, 9.758], [8.231, 6.339, 3.897], [9.027, 3.839, 3.492], [2.853, 8.635, 0.677], [1.168, 10.968, 0.986], [9.355, 7.958, 2.105], [4.777, 0.476, 1.387], [6.213, 11.022, 10.912], [1.624, 10.816, 3.723], [4.367, 8.102, 10.439], [4.116, 6.642, 0.788], [11.182, 11.456, 5.251], [8.678, 6.339, 8.461], [4.605, 2.645, 9.044], [6.99, 7.126, 1.753], [0.573, 5.571, 1.004], [4.57, 3.272, 5.145], [4.037, 4.792, 2.989], [5.386, 4.067, 10.741], [10.153, 10.164, 1.95], [5.39, 8.011, 8.057], [10.095, 6.876, 6.232], [7.574, 10.764, 8.647], [3.738, 8.207, 6.362], [2.718, 10.847, 10.24], [8.665, 8.659, 7.529], [10.323, 5.287, 10.5], [2.888, 1.463, 2.434], [8.293, 4.679, 5.897], [0.845, 3.715, 10.665], [10.283, 3.315, 1.565], [6.937, 8.614, 10.077], [6.516, 4.352, 3.844], [2.179, 6.855, 2.997], [6.991, 9.204, 3.925], [8.913, 0.461, 4.745], [8.759, 10.333, 10.992], [7.448, 11.438, 1.711], [0.154, 1.593, 2.429], [7.637, 4.608, 10.544], [1.372, 7.133, 5.97], [0.671, 8.98, 10.476], [5.612, 9.519, 1.488], [6.61, 3.323, 7.298], [4.625, 1.302, 7.085], [11.269, 8.948, 4.538], [7.121, 10.167, 6.082], [0.151, 8.349, 1.751]], "Si": [[8.439, 6.669, 2.319], [7.374, 10.175, 10.145], [6.022, 11.022, 1.031], [0.368, 5.241, 10.931], [5.69, 7.695, 9.597], [8.203, 3.493, 7.001], [8.201, 10.164, 7.283], [0.696, 10.249, 4.923], [9.619, 7.394, 7.695], [5.037, 3.72, 3.646], [7.995, 4.795, 4.326], [0.811, 7.813, 9.366], [2.181, 8.339, 6.718]]}}, "structure_relaxed_by_dft": {"cubic_cell_side_angstrom": 11.486, "positions_angstrom": {"B": [[2.589, 0.601, 10.018], [6.454, 4.949, 10.407], [10.54, 2.039, 1.527], [9.849, 11.372, 5.58], [4.515, 3.394, 10.339], [10.301, 8.869, 1.928], [6.662, 9.064, 5.272], [2.04, 2.841, 10.757], [3.716, 7.681, 0.132], [5.006, 7.948, 6.738], [8.069, 1.262, 5.311], [4.271, 1.712, 8.452], [9.431, 4.215, 2.067], [4.162, 1.53, 2.157]], "Ge": [[1.834, 9.781, 11.402], [6.061, 8.379, 2.641], [9.041, 4.87, 9.416], [3.698, 6.453, 2.561], [1.419, 0.495, 2.319], [11.281, 7.334, 5.057], [0.562, 6.76, 2.241], [8.965, 11.169, 1.018], [5.686, 2.35, 6.185]], "O": [[1.971, 8.199, 8.254], [3.204, 1.014, 8.878], [8.74, 2.033, 6.236], [4.671, 7.644, 3.368], [4.984, 2.503, 2.649], [6.723, 1.403, 5.099], [9.209, 3.597, 8.227], [5.989, 7.996, 5.78], [9.09, 5.46, 1.537], [9.497, 10.851, 6.798], [11.068, 6.297, 3.65], [3.313, 3.288, 10.964], [9.724, 1.222, 0.791], [10.904, 7.663, 8.535], [1.207, 6.381, 10.025], [1.67, 9.734, 6.07], [1.784, 1.489, 10.705], [6.232, 6.184, 9.898], [8.17, 6.308, 3.851], [8.932, 3.832, 3.286], [2.779, 8.524, 0.681], [1.113, 10.898, 1.004], [9.241, 8.067, 2.188], [4.71, 0.517, 1.419], [6.15, 11.149, 10.902], [1.636, 10.916, 3.693], [4.284, 7.942, 10.416], [4.045, 6.546, 0.839], [11.164, 11.425, 5.253], [8.71, 6.213, 8.369], [4.825, 2.753, 9.16], [6.927, 7.138, 1.725], [0.608, 5.576, 0.984], [4.523, 3.179, 5.179], [3.982, 4.863, 3.172], [5.429, 4.207, 10.914], [10.118, 10.222, 1.914], [5.317, 7.751, 8.038], [9.948, 7.093, 6.14], [7.518, 10.857, 8.621], [3.723, 8.089, 6.306], [2.792, 10.785, 10.342], [8.57, 8.642, 7.757], [10.4, 5.2, 10.407], [2.808, 1.571, 2.364], [8.495, 4.588, 5.776], [1.024, 3.733, 10.658], [10.266, 3.391, 1.401], [6.763, 8.737, 10.025], [6.476, 4.306, 3.954], [2.094, 6.905, 3.026], [6.933, 9.185, 3.931], [8.864, 0.328, 4.708], [8.655, 10.344, 10.981], [7.387, 11.469, 1.736], [0.104, 1.646, 2.312], [7.717, 4.424, 10.446], [1.283, 7.114, 5.952], [0.648, 8.98, 10.406], [5.579, 9.549, 1.448], [6.696, 3.394, 7.175], [4.772, 1.33, 7.237], [11.299, 8.974, 4.403], [7.076, 10.063, 6.12], [0.047, 8.329, 1.639]], "Si": [[8.392, 6.719, 2.296], [7.271, 10.266, 10.114], [5.963, 11.076, 1.037], [0.448, 5.223, 10.893], [5.654, 7.645, 9.599], [8.302, 3.438, 6.902], [8.151, 10.121, 7.322], [0.726, 10.266, 4.857], [9.566, 7.393, 7.69], [4.982, 3.729, 3.711], [7.998, 4.752, 4.258], [0.817, 7.798, 9.312], [2.171, 8.296, 6.654]]}}, "run_times": ["melt and quench on the learned potential PET-MAD-S 1.6 (with VASP's single points, to correct its pressure), 6 runs (98 to 101 atoms): 5,692 to 11,571 s each on 4 vCPUs (AMD EPYC).", "r²SCAN+rVV10 relaxation in VASP, 6 runs (98 to 101 atoms): 492 to 1,719 s each on 16 vCPUs (AMD EPYC, Intel Xeon).", "r²SCAN response to a field in VASP, 4 runs (98 to 101 atoms): 1,058 to 2,258 s each on 16 vCPUs (AMD EPYC, Intel Xeon).", "r²SCAN response to a field in VASP (again, by damped steps, as the Born charges had missed their sum rule), 3 runs (98 to 101 atoms): 1,181 to 1,934 s each on 16 vCPUs (AMD EPYC, Intel Xeon).", "r²SCAN+rVV10 force constants in VASP, 4 runs (98 to 101 atoms): 1,008 to 1,991 s each on 16 vCPUs (AMD EPYC, Intel Xeon).", "r²SCAN+rVV10 elastic constants in VASP, 6 runs (98 to 101 atoms): 1,295 to 2,770 s each on 16 vCPUs (AMD EPYC).", "HSE06 levels in VASP, 4 runs (98 to 101 atoms): 172 to 244 s each on 16 vCPUs (AMD EPYC, Intel Xeon).", "r²SCAN optical spectrum in VASP, 4 runs (98 to 101 atoms): 447 to 547 s each on 16 vCPUs (AMD EPYC, Intel Xeon)."]}